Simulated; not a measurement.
{"formula": "Ta4BAs", "space_group": "P4/mcc", "property": "orbital make-up of the electronic states", "method": {"name": "r²SCAN, with Löwdin's projections of the states", "program": "our DFT code", "known_error": "In our tests on 61 crystals, our DFT code and VASP agreed within 0.05 eV on a centre and 1 point on a share nine times in ten, but another choice of orbitals often changes a share by 10 to 60% of itself, and typically moves a centre by 0.1 eV, or by 0.3 for an early metal's d and 0.7 for a metal's p."}, "notes": ["Our DFT code projects the states on free atoms' orbitals, made orthogonal by Löwdin's method, and our own script averages over energy, so counts and shares are approximate.", "A shell's centre is the mean energy of the middle 80% of its filled states, over all its element's atoms, and its marks are the means around their 10% and 90% points. Its count includes its share of the bonds, so a formally empty shell has one too.", "Energies are from the Fermi level, and states are counted down to −17 eV. A shell may have gaps between its marks, so its centre is a mean and needn't be a level. Weight in a distant band can pull a mark far out, and the centre too.", "Densities of states are of both spins, and are converged to about 5%, except beside narrow peaks and in dips. Those at the Fermi level are averaged over about 0.1 eV, so beside a steep edge they take in its tail.", "The rest of the states lies in shells that aren't named, such as most elements' outer s, or in no orbital, as between the atoms. Most metals' empty p shells aren't projected on, so their neighbours' counts and shares take in part of that weight.", "These states are calculated without spin–orbit coupling, which would split Ta 5d."], "values": {"filled_shells": {"Ta 5d": {"electrons_per_atom": 4.0, "centre_eV": -2.87, "lower_mark_eV": -6.5, "upper_mark_eV": -0.8}, "B 2p": {"electrons_per_atom": 2.6, "centre_eV": -4.0, "lower_mark_eV": -6.9, "upper_mark_eV": -1.9}, "As 4s": {"electrons_per_atom": 1.4, "centre_eV": -13.23, "lower_mark_eV": -15.3, "upper_mark_eV": -7.0}, "As 4p": {"electrons_per_atom": 3.5, "centre_eV": -5.78, "lower_mark_eV": -9.1, "upper_mark_eV": -2.9}}, "states_at_the_fermi_level_per_eV_per_atom": 0.34, "mean_states_per_eV_per_atom_in_ranges_from_the_fermi_level": {"−1.5 to 0 eV": 0.41, "−0.3 to 0 eV": 0.32, "0 to 0.3 eV": 0.43, "0 to 1.5 eV": 0.53}, "shares_at_the_fermi_level_percent": {"Ta 5d": 83, "As 4p": 5, "B 2p": 4, "As 4s": 1, "the rest": 9}, "states_at_the_fermi_level_per_eV_per_atom_of_its_element": {"Ta 5d": 0.43, "B 2p": 0.074, "As 4s": 0.015, "As 4p": 0.094}}, "structure": {"cell": {"a": 5.931, "c": 5.157}, "sites": [["Ta", "8m", 0.1458, 0.3157, 0], ["B", "2a", 0, 0, 0.25], ["As", "2c", 0.5, 0.5, 0.25]], "relaxed_in": "r²SCAN", "starting_structure": "a calculated one from the Alexandria database"}, "ground_state": {"method": "r²SCAN", "program": "our DFT code", "energy_above_hull_meV_per_atom": 105, "magnetic_order": "none"}, "notes_on_the_results": {"notes": ["Within 1.5 eV of the Fermi level the density of states, per eV and atom and averaged over about 0.1 eV, is highest (0.66) at −0.95 eV. Within 1.5 eV of the Fermi level it is lowest (0.30) at −0.20 eV."]}, "run_times": {"this_property": ["Our DFT code, r²SCAN single point with density of states (12 atoms, 252 k-points, 1,573-point k-mesh for the density of states): 11 s on 16 vCPUs (AMD EPYC)."]}}